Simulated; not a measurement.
{"formula": "CsAg2CeBr6", "space_group": "R3", "property": "refractive index and optical absorption", "method": {"name": "r²SCAN+U by independent particles, moved to HSE06's gap, without excitons, local fields, phonons or spin–orbit coupling", "program": "dft", "known_error": "We have no test on magnets, and in our tests on 54 other crystals with direct gaps over 1.2 eV, it missed the refractive index measured below the gap by 3% on average."}, "notes": ["In a magnet one shift for all transitions is crude, and those within an ion's own shell, which colour many such crystals, are missing. r²SCAN+U misplaces the f levels of Ce, so the transitions from or to them are unreliable.", "Spin–orbit coupling, which is left out, splits a partly filled f shell, and may change the gap and this spectrum markedly.", "The onsets share the error of HSE06's gap. We have no test on such magnets, and in our tests on 44 magnetic insulators of 3d metals HSE06 missed the measured gap by 0.7 eV on average.", "Coordinates of k are in the reciprocal axes of the conventional cell.", "The remaining notes are on the crystal's structure and ground state.", "In our tests on UO₂, CeO₂ and CeF₃, the gap in r²SCAN+U was about 1 to 3 eV too narrow (against the measured gaps in Chen and Kaltsoyannis, J. Phys. Chem. C 126, 11426, 2022; Lukens et al., Chemical Science, 2023; and Itoh et al., Journal of Luminescence, 2009).", "r²SCAN+U can choose the wrong magnetic order, or give one to a crystal that really has none."], "caution": "The crystal's structure or ground state is in some doubt; see the notes after the results.", "values": {"refractive_index_at_long_wavelengths": 1.88, "electronic_permittivity": 3.52, "refractive_index_at_589_nm": 1.92, "refractive_index_at_589_nm_by_polarisation": {"across c": 1.92, "along c": 1.93}, "birefringence_at_long_wavelengths": 0.005, "birefringence_at_589_nm": 0.007, "abbe_number": 25, "onset_of_direct_absorption_at_1_per_μm_eV": 3.35, "onset_above_band_gap_eV": 0.18, "onset_of_direct_absorption_at_10_per_μm_eV": 4.87, "direct_absorption_at_589_nm_per_μm": 0, "efficiency_of_an_ideal_solar_cell_0.5_μm_thick_by_direct_absorption_percent": 1.2}, "structure": {"cell": {"a": 7.542, "c": 20.607}, "sites": [["Cs", "3a", 0, 0, 0], ["Ag", "3a", 0, 0, 0.2089], ["Ag", "3a", 0, 0, 0.7288], ["Ce", "3a", 0, 0, 0.5384], ["Br", "9b", 0.0103, 0.325, 0.8045], ["Br", "9b", 0.1256, 0.7893, 0.2995]], "relaxed_in": "r²SCAN+U (U = 1 eV on Ce)", "starting_structure": "a calculated one from the Alexandria database"}, "ground_state": {"method": "r²SCAN+U", "program": "dft", "energy_above_hull_meV_per_atom": 47, "magnetic_order": "ferromagnetic", "kind_of_order_is_decided_in_this_method": false}, "notes_on_the_results": {"notes": ["Every transition is moved up by 1.25 eV, which makes the least direct gap 3.28 eV, as in HSE06. The band gap in HSE06 is 3.18 eV, and without a phonon or the flip of a spin nothing is absorbed between the two.", "The transition across r²SCAN+U's least direct gap, at a point near k = (0, 0, 0.42), is weak: its Kane energy 2|p|²/m is 0.02 eV, as a mean over polarisations (0.03 across c and 0.00 along c). The first transition at that point whose mean Kane energy is 1 eV or more lies 1.75 eV higher.", "Some polarisation reaches 1 per μm at 3.35 eV, and each has done so by 3.46 eV. But they don't all reach it at once until 4.04 eV. By axis, it is first reached at 3.35 eV across c and 3.46 eV along c.", "Up to 10 eV, the mean ε₂, smoothed by 0.1 eV, has peaks of 2.3 at 5.4 eV, 3.7 at 6.4 eV and 4.4 at 9.3 eV.", "Sunlight (AM1.5G) offers 1.1 mA/cm² above the band gap of 3.18 eV, of which a film 500 nm thick on a mirror, with no reflection at its front, absorbs 0.5 by direct transitions. With only the radiative loss of a perfect absorber with that gap, a film's efficiency would be 1.2%.", "The remaining notes are on the crystal's structure and ground state.", "The magnetic order is undecided, since the lowest states are too close to rank with confidence. The spins lie 7.5 Å or more apart and hardly couple, so they would be paramagnetic at all but the lowest temperatures."]}, "run_times": {"this_property": ["HSE06 single point with band energies (10 atoms, 25 k-points, bands at 6 k-points, spin-polarised): 8.6 min on 16 vCPUs (Intel Xeon).", "r²SCAN+U single point with independent-particle optics, 2 runs (10 atoms, 128 k-points, spin-polarised): 68 s (1 k-point for the optics, 33 empty bands) and 7.0 min (71 empty bands, k·p interpolation between the k-points) on 16 vCPUs (Intel Xeon).", "Together these used 4.5 vCPU-hours."]}}